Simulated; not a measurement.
{"material": "amorphous SiO₂/largely crystalline HfO₂ with an oxide layer of 75% Cs and 25% Pb", "family": "dipole layers between amorphous silica and largely crystalline hafnia", "design": {"dopant": "Cs", "codopant": "Pb", "share": 25}, "added_cations_1e14_per_cm2": {"Cs": 5.44, "Pb": 1.81}, "method": "Learned potentials made this structure. NEP89 quenched the two films, and PET-MAD relaxed them, and then, with every mass set to 25 u, melted the middle of the stack at 5000 K, held it at 3200 K for 4.5 ps, cooled it to 1400 K in 9 ps and then to 100 K, and relaxed it. r²SCAN at 500 eV (PAW, Γ point, dipole correction) then relaxed it for up to 12 steps, towards 0.12 eV/Å. Atoms tagged 0 stayed where the potentials put them, and those tagged 2 moved as one body. The undoped stacks' and crystalline oxides' values were calculated beforehand in the DFT code, with the same PAW files. A threshold shift is the vacuum step of a blank, which is the same stack with a layer of HfO₂, less this stack's.", "check_against_measurements": "This method missed its check: for six elements, differences between mean shifts were 0.32 V off, where 0.25 was allowed and predicting no change gives 0.44. That supports a large change's direction, and not its size. The other quantities are unchecked. No measured shift was compared for Cs. No measured shift was compared for Pb.", "limits": "There is no silicon channel, gate metal or fixed charge, and the layer was put at the interface by hand. The potentials have no explicit long-range electrostatics. PET-MAD's energies favour large dipoles more than r²SCAN's do, so it probably exaggerates differences between layers. The slab's free faces can set its gap. The melt's height is fixed by an assumed volume for each oxide, which the added thickness mostly repeats.", "note": "This is one small glass. Its step scatters from glass to glass by 0.6 to 1.2 V, depending on the layer, so only the mean of many is a prediction. A state's shares are as the DFT code divides it among the atoms, and another division would give other shares.", "zero_of_the_shifts": "The blank only adds HfO₂ to HfO₂, which should shift nothing, yet its vacuum step lies 0.26 ± 0.05 V from that of the stack with no layer, for an unknown cause. So the zero of these shifts is unsure by about that much, and those from the blank were mostly more negative than the measured ones.", "threshold_shift_of_all_cells_V": {"mean": -2.036, "standard_error": 0.105, "cells": 127, "mean_from_the_stack_with_no_layer": -1.767}, "r2SCAN": {"vacuum_step_hafnia_less_silica_eV": -0.352, "slab_gap_eV": 3.493, "highest_filled_state_shares": {"Si": 0.0, "O": 0.9, "Hf": 0.05, "Pb": 0.01, "Cs": 0.04}, "lowest_empty_state_shares": {"Si": 0.03, "O": 0.42, "Hf": 0.3, "Pb": 0.01, "Cs": 0.24}, "threshold_shift_V": -1.432, "largest_force_left_eV_per_angstrom": 0.388, "dopants": {"Cs": {"effective_coordination_number": 4.86, "oxygen_bond_angstrom": 3.099, "share_of_its_oxygens_on_Si": 0.62, "share_of_its_oxygens_on_Hf": 0.38}, "Pb": {"effective_coordination_number": 3.29, "oxygen_bond_angstrom": 2.246, "share_of_its_oxygens_on_Si": 0.29, "share_of_its_oxygens_on_Hf": 0.71}}, "Si_O_Si_bridges": 46, "oxygens_on_one_Si": 4, "O_O_bonds": 0}, "structure_from_the_learned_potentials": {"cell_angstrom": [10.5, 10.5, 31.0], "elements": "Si Si Si O O Si O Si O O O O O Si O Si O Si O O O Si O O Si O O O O O Si Si Si O Si Si O Si O O O O Si O Si O O O O O Si Si O O O Si Si O O O Si O O Si O O O O O O O O O O Hf O Hf Hf Hf O O Hf O O O O O O Hf Hf O Hf Hf O O Hf Hf O O Hf Hf Hf O O O Hf O Hf O Hf Hf O O O O O Hf O O Hf O O O O O O O O O O Hf O O O O O Hf O O Hf O O O Hf O O Pb Pb Cs O O Cs Cs Cs Cs O Cs", "tags": "0111111110000101010111011111001000110011111001111100000000010000100101112111222211211221122121221212212121112212111211221111212112112221212222211111111111111", "positions_angstrom": [[6.223, 4.49, 6.864], [5.276, 4.487, 9.646], [8.468, 2.468, 10.964], [2.22, 5.158, 11.735], [10.251, 6.142, 12.516], [2.42, 5.56, 10.161], [1.11, 4.916, 9.456], [1.39, 5.932, 12.972], [1.367, 5.031, 14.252], [4.187, 0.811, 6.213], [7.568, 8.087, 6.315], [6.368, 3.982, 8.392], [7.666, 4.291, 6.116], [5.653, 9.009, 12.085], [9.73, 7.758, 7.796], [7.852, 9.09, 14.137], [4.166, 2.169, 8.408], [7.532, 1.782, 13.69], [9.373, 4.705, 8.05], [8.676, 2.248, 12.557], [6.004, 1.862, 12.921], [2.602, 9.026, 13.013], [4.89, 8.663, 6.668], [2.158, 9.882, 14.243], [9.362, 7.408, 11.976], [6.288, 5.58, 10.222], [8.034, 7.174, 11.049], [6.661, 9.957, 11.135], [3.679, 10.112, 8.507], [10.27, 10.38, 7.524], [7.387, 10.459, 9.731], [9.988, 9.17, 8.538], [6.169, 7.696, 7.124], [6.127, 0.39, 8.689], [6.618, 7.127, 10.219], [5.568, 2.34, 11.435], [9.416, 6.224, 5.767], [9.2, 7.764, 6.261], [9.644, 3.424, 10.41], [3.789, 5.156, 9.324], [4.214, 9.385, 12.703], [10.394, 8.122, 11.019], [1.393, 8.418, 10.526], [8.571, 9.499, 9.215], [10.389, 3.931, 9.063], [5.428, 7.744, 11.128], [8.452, 1.137, 10.096], [6.94, 2.928, 10.776], [2.349, 7.176, 10.166], [7.884, 0.221, 13.995], [9.216, 4.729, 6.42], [3.746, 9.859, 6.887], [6.428, 7.874, 8.748], [5.076, 3.48, 6.258], [2.205, 9.547, 6.346], [0.645, 10.102, 6.19], [0.906, 2.618, 6.521], [0.977, 9.071, 9.158], [0.717, 1.18, 5.719], [4.697, 3.615, 10.958], [3.995, 2.358, 6.787], [5.842, 6.102, 6.826], [2.51, 2.918, 6.395], [4.596, 0.791, 9.17], [4.664, 1.122, 10.757], [0.59, 2.769, 8.141], [10.373, 3.712, 5.844], [2.017, 9.496, 11.538], [10.183, 8.895, 5.495], [9.016, 8.352, 13.246], [7.54, 2.71, 14.947], [6.457, 8.634, 13.43], [9.915, 4.638, 23.682], [4.683, 5.974, 21.876], [8.188, 4.582, 19.728], [8.164, 5.936, 21.868], [1.166, 0.502, 23.975], [6.415, 8.411, 25.072], [2.911, 3.164, 25.075], [6.415, 9.885, 23.683], [1.183, 6.35, 21.606], [9.914, 2.298, 21.355], [6.415, 1.912, 23.49], [1.169, 0.698, 21.869], [10.281, 8.865, 20.311], [4.663, 1.868, 25.448], [1.165, 1.873, 25.448], [4.594, 0.754, 21.801], [6.418, 2.043, 21.337], [9.915, 3.166, 25.075], [2.916, 9.888, 23.689], [9.738, 7.211, 21.336], [6.412, 3.163, 25.074], [2.596, 8.878, 20.292], [1.165, 7.121, 25.448], [9.918, 8.415, 25.076], [4.522, 10.057, 19.94], [2.915, 1.915, 23.489], [8.025, 9.177, 18.403], [4.665, 0.501, 23.974], [4.663, 5.749, 23.968], [8.343, 10.034, 20.097], [6.418, 7.161, 23.486], [4.958, 8.39, 20.996], [8.161, 1.868, 25.446], [1.191, 10.3, 20.189], [8.152, 3.272, 21.435], [2.951, 2.291, 21.337], [8.166, 7.118, 25.441], [1.164, 5.754, 23.972], [6.428, 7.056, 21.393], [1.161, 4.315, 25.501], [1.092, 5.136, 17.895], [4.703, 3.279, 21.424], [2.828, 3.555, 19.703], [4.664, 4.309, 25.496], [1.197, 4.843, 19.729], [3.156, 6.074, 19.704], [9.921, 1.917, 23.491], [2.916, 8.413, 25.074], [4.879, 9.475, 18.121], [6.43, 5.912, 19.76], [1.182, 3.28, 21.646], [8.244, 0.772, 21.847], [8.163, 4.31, 25.497], [8.084, 4.278, 17.785], [9.917, 9.887, 23.688], [10.03, 3.565, 19.729], [2.876, 0.89, 19.721], [6.414, 4.635, 23.682], [3.118, 7.207, 21.291], [6.436, 3.252, 19.664], [4.666, 7.116, 25.441], [2.914, 7.164, 23.488], [9.926, 7.167, 23.489], [9.965, 0.882, 19.737], [8.164, 5.75, 23.97], [9.672, 6.106, 19.729], [2.912, 4.637, 23.686], [8.165, 0.499, 23.975], [4.667, 9.558, 25.499], [8.164, 9.559, 25.5], [1.167, 9.563, 25.505], [4.672, 4.552, 19.666], [7.892, 8.563, 15.623], [4.869, 4.29, 17.756], [6.489, 2.816, 17.365], [6.503, 8.012, 17.463], [10.41, 7.8, 17.246], [7.947, 8.421, 21.243], [6.443, 0.466, 19.984], [8.614, 5.353, 14.964], [4.508, 0.256, 15.51], [10.464, 2.645, 16.943], [1.491, 2.116, 12.52], [2.16, 7.416, 13.115], [3.218, 6.008, 16.226]]}, "structure_after_r2SCAN": {"cell_angstrom": [10.5, 10.5, 31.0], "elements": "Si Si Si O O Si O Si O O O O O Si O Si O Si O O O Si O O Si O O O O O Si Si Si O Si Si O Si O O O O Si O Si O O O O O Si Si O O O Si Si O O O Si O O Si O O O O O O O O O O Hf O Hf Hf Hf O O Hf O O O O O O Hf Hf O Hf Hf O O Hf Hf O O Hf Hf Hf O O O Hf O Hf O Hf Hf O O O O O Hf O O Hf O O O O O O O O O O Hf O O O O O Hf O O Hf O O O Hf O O Pb Pb Cs O O Cs Cs Cs Cs O Cs", "tags": "0111111110000101010111011111001000110011111001111100000000010000100101112111222211211221122121221212212121112212111211221111212112112221212222211111111111111", "positions_angstrom": [[6.223, 4.49, 6.864], [5.293, 4.505, 9.657], [8.454, 2.474, 10.942], [2.279, 5.253, 11.773], [10.348, 6.18, 12.591], [2.437, 5.586, 10.178], [1.123, 4.894, 9.497], [1.505, 6.064, 13.032], [1.585, 5.252, 14.368], [4.187, 0.811, 6.213], [7.568, 8.087, 6.315], [6.368, 3.982, 8.392], [7.666, 4.291, 6.116], [5.727, 9.012, 12.087], [9.73, 7.758, 7.796], [7.929, 9.111, 14.116], [4.166, 2.169, 8.408], [7.513, 1.789, 13.658], [9.373, 4.705, 8.05], [8.644, 2.304, 12.54], [5.996, 1.88, 12.902], [2.683, 9.171, 12.974], [4.89, 8.663, 6.668], [2.289, 10.125, 14.151], [9.438, 7.412, 11.997], [6.34, 5.574, 10.218], [8.122, 7.15, 11.038], [6.691, 9.992, 11.134], [3.679, 10.112, 8.507], [10.27, 10.38, 7.524], [7.399, 10.476, 9.726], [9.988, 9.17, 8.538], [6.169, 7.696, 7.124], [6.127, 0.39, 8.689], [6.69, 7.12, 10.221], [5.555, 2.339, 11.418], [9.416, 6.224, 5.767], [9.2, 7.764, 6.261], [9.623, 3.438, 10.395], [3.806, 5.166, 9.335], [4.3, 9.418, 12.676], [10.478, 8.128, 11.052], [1.458, 8.449, 10.523], [8.571, 9.499, 9.215], [10.389, 3.931, 9.063], [5.516, 7.739, 11.142], [8.491, 1.136, 10.085], [6.915, 2.879, 10.708], [2.387, 7.199, 10.113], [7.899, 0.242, 13.946], [9.216, 4.729, 6.42], [3.746, 9.859, 6.887], [6.428, 7.874, 8.748], [5.076, 3.48, 6.258], [2.205, 9.547, 6.346], [0.645, 10.102, 6.19], [0.906, 2.618, 6.521], [0.977, 9.071, 9.158], [0.717, 1.18, 5.719], [4.714, 3.643, 10.978], [3.995, 2.358, 6.787], [5.842, 6.102, 6.826], [2.51, 2.918, 6.395], [4.596, 0.791, 9.17], [4.638, 1.135, 10.749], [0.59, 2.769, 8.141], [10.373, 3.712, 5.844], [2.112, 9.577, 11.466], [10.183, 8.895, 5.495], [9.083, 8.417, 13.201], [7.477, 2.706, 14.933], [6.536, 8.628, 13.42], [11.311, 3.762, 23.704], [6.078, 5.075, 21.901], [9.551, 3.661, 19.714], [9.566, 5.042, 21.887], [2.562, -0.373, 23.997], [7.811, 7.535, 25.094], [4.307, 2.288, 25.096], [7.811, 9.009, 23.705], [2.578, 5.439, 21.604], [11.282, 1.392, 21.373], [7.81, 1.036, 23.511], [2.534, -0.177, 21.884], [11.662, 7.959, 20.304], [6.059, 0.992, 25.469], [2.561, 0.997, 25.469], [5.949, -0.137, 21.828], [7.818, 1.136, 21.343], [11.311, 2.29, 25.096], [4.312, 9.012, 23.71], [11.127, 6.303, 21.334], [7.808, 2.287, 25.096], [3.977, 8.032, 20.468], [2.561, 6.245, 25.47], [11.314, 7.54, 25.098], [5.85, 9.186, 20.046], [4.311, 1.039, 23.511], [9.396, 8.379, 18.317], [6.061, -0.375, 23.996], [6.058, 4.873, 23.989], [9.73, 9.12, 20.078], [7.814, 6.285, 23.507], [6.37, 7.435, 20.89], [9.557, 0.992, 25.467], [2.549, 9.411, 20.216], [9.525, 2.379, 21.442], [4.318, 1.405, 21.371], [9.562, 6.242, 25.463], [2.56, 4.878, 23.993], [7.826, 6.135, 21.408], [2.557, 3.439, 25.523], [2.518, 4.123, 17.917], [6.104, 2.371, 21.437], [4.22, 2.662, 19.756], [6.059, 3.433, 25.517], [2.578, 3.911, 19.776], [4.56, 5.18, 19.71], [11.317, 1.041, 23.512], [4.312, 7.537, 25.096], [6.034, 8.827, 18.131], [7.82, 4.958, 19.796], [2.548, 2.411, 21.647], [9.659, -0.125, 21.851], [9.559, 3.434, 25.518], [9.429, 3.384, 17.757], [11.313, 9.012, 23.709], [11.399, 2.644, 19.727], [4.209, 0.018, 19.747], [7.81, 3.759, 23.704], [4.515, 6.291, 21.301], [7.828, 2.312, 19.655], [6.062, 6.24, 25.463], [4.31, 6.289, 23.509], [11.322, 6.291, 23.51], [11.337, -0.013, 19.74], [9.56, 4.874, 23.992], [11.06, 5.186, 19.737], [4.308, 3.761, 23.708], [9.561, -0.377, 23.996], [6.063, 8.682, 25.521], [9.559, 8.684, 25.522], [2.563, 8.687, 25.526], [6.068, 3.642, 19.703], [7.991, 8.654, 15.605], [6.191, 3.312, 17.787], [7.799, 1.904, 17.305], [7.616, 7.461, 17.482], [11.726, 6.631, 17.227], [9.334, 7.498, 21.195], [7.812, -0.482, 20.054], [9.12, 4.982, 15.163], [4.926, -0.152, 15.827], [11.687, 1.714, 17.002], [1.586, 2.104, 12.471], [2.198, 7.577, 13.068], [4.472, 4.751, 16.029]]}, "run_times": ["melt and quench of 2 cells with the learned potential PET-MAD, 64 runs (157 atoms): 2,016 to 4,639 s each on 4 vCPUs (AMD EPYC, Intel Xeon).", "r²SCAN relaxation, 127 runs (157 atoms): 111 to 1,214 s each on 16 vCPUs (AMD EPYC, Intel Xeon).", "HSE06 single point, 4 runs (157 atoms): 427 to 659 s each on 16 vCPUs (AMD EPYC)."]}